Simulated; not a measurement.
{"formula": "MnCu3Zn4", "space_group": "Pmma", "property": "Bader charges", "method": {"name": "r²SCAN, with Bader's analysis of the density", "program": "our DFT code", "known_error": "In our tests on over 100 crystals, our DFT code's and VASP's mean charges of an element differed by 0.01 e in the median, and by about 0.3 e at most, in perchlorates, where our DFT code's match a calculation with all the electrons."}, "notes": ["Sites are numbered by element in the order of the structure's list, and are given only where an element's atoms differ by 0.05 e or more.", "A Bader charge is not an oxidation state: in a salt it's usually smaller, and in an alloy it also counts how the atoms share the space.", "Our own script averages the atoms' charges, and gives any maximum of the density on a bond between two like atoms of a non-metal or metalloid to those atoms.", "Electrons between the atoms, as in an electride, count as an atom's unless the density has a maximum there.", "The remaining notes are on the crystal's structure and ground state.", "r²SCAN can give a metal moments that are too large, or that the real one lacks, and can choose the wrong order."], "values": {"mean_charges_e": {"Mn": 0.49, "Cu": -0.2, "Zn": 0.03}, "charges_of_unlike_sites_e": {"Cu1": -0.28, "Cu2": -0.21, "Cu3": -0.11}, "mean_basin_volumes_Å3": {"Mn": 12.2, "Cu": 13.0, "Zn": 12.9}}, "structure": {"cell": {"a": 8.555, "b": 5.489, "c": 4.386}, "sites": [["Mn", "2a", 0, 0, 0], ["Cu", "2b", 0, 0.5, 0], ["Cu", "2e", 0.25, 0, 0.3914], ["Cu", "2f", 0.25, 0.5, 0.3765], ["Zn", "4h", 0, 0.2579, 0.5], ["Zn", "4k", 0.25, 0.2563, 0.8883]], "relaxed_in": "r²SCAN", "starting_structure": "a calculated one from the Alexandria database"}, "ground_state": {"method": "r²SCAN", "program": "our DFT code", "energy_above_hull_meV_per_atom": 34, "magnetic_order": "antiferromagnetic"}, "run_times": {"this_property": ["Our DFT code, r²SCAN single point with Bader charges (32 atoms, 240 k-points, spin-polarised): 93 s on 16 vCPUs (AMD EPYC)."]}}